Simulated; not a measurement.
{"formula": "C15H15BrN4", "space_group": "P2_1/m", "property": "refractive index and optical absorption", "method": {"name": "r²SCAN+rVV10 by independent particles, moved to HSE06's gap, without excitons, local fields, phonons or spin–orbit coupling", "program": "dft", "known_error": "In our tests on three crystals of molecules or rare-gas atoms the refractive index was 6 to 9% too high, partly because their relaxed cells are denser than the measured ones."}, "notes": ["Local fields, which are strong in a molecule or a molecular ion, would lower the index most along its bonds, and can halve the birefringence.", "The onsets rest on HSE06's gap, which is too narrow in such crystals, and leave out excitons, which lower a real edge and so take back much of that error, or reverse it. In our two tests, that gap lay 0.3 and 0.4 eV above the measured edge of absorption.", "Coordinates of k are in the reciprocal axes of the conventional cell.", "The remaining notes are on the crystal's structure and ground state.", "In a crystal of molecules, the gap in r²SCAN+rVV10 was typically 35 to 45% narrower than by G₀W₀ in our tests."], "caution": "Some of these results are doubtful; see the notes after them.", "structure": {"cell": {"a": 6.93, "b": 14.848, "c": 6.767, "beta": 98.85}, "sites": [["C", "2e", 0.1266, 0.25, 0.2612], ["C", "4f", 0.0477, 0.0555, 0.7288], ["C", "4f", 0.075, 0.0847, 0.2337], ["C", "4f", 0.1391, 0.5912, 0.3146], ["C", "4f", 0.1538, 0.7045, 0.9133], ["C", "4f", 0.27, 0.0565, 0.2621], ["C", "4f", 0.2971, 0.5349, 0.3059], ["C", "4f", 0.4405, 0.115, 0.2386], ["H", "2e", 0.2579, 0.25, 0.3705], ["H", "4f", 0.1615, 0.6622, 0.3482], ["H", "4f", 0.1761, 0.0981, 0.7325], ["H", "4f", 0.2601, 0.6574, 0.983], ["H", "4f", 0.4082, 0.1593, 0.1082], ["H", "4f", 0.4438, 0.5627, 0.3277], ["H", "4f", 0.4847, 0.1573, 0.3705], ["H", "4f", 0.4341, 0.5731, 0.7795], ["N", "4f", 0.0225, 0.1771, 0.1952], ["N", "4f", 0.0788, 0.5317, 0.7676], ["Br", "2e", 0.411, 0.25, 0.7301]], "relaxed_in": "r²SCAN+rVV10", "starting_structure": "a measured one from the Crystallography Open Database"}, "values": {"refractive_index_at_long_wavelengths": 1.8, "electronic_permittivity": 3.23, "refractive_index_at_589_nm": 1.85, "refractive_index_at_589_nm_by_polarisation": {"at 6° from c": 1.6, "nearly perpendicular to the bc plane": 1.89, "along b": 2.03}, "birefringence_at_long_wavelengths": 0.374, "birefringence_at_589_nm": 0.428, "abbe_number": 21, "onset_of_direct_absorption_at_1_per_μm_eV": 3.96, "onset_above_band_gap_eV": 0.13, "onset_of_direct_absorption_at_10_per_μm_eV": 4.5, "direct_absorption_at_589_nm_per_μm": 0, "efficiency_of_an_ideal_solar_cell_0.5_μm_thick_by_direct_absorption_percent": 0.0}, "ground_state": {"method": "r²SCAN+rVV10", "program": "dft", "energy_above_hull_meV_per_atom": 211, "magnetic_order": "none"}, "notes_on_the_results": {"notes": ["Every transition is moved up by 0.87 eV, which makes the least direct gap 3.88 eV, as in HSE06. The band gap in HSE06 is 3.83 eV, and without phonons nothing is absorbed between the two.", "The transition across r²SCAN+rVV10's least direct gap, at the zone-boundary point k = (0.5, 0, −0.5), is weak: its Kane energy 2|p|²/m is 0.02 eV, as a mean over polarisations. That is summed over the 2 transitions within about 0.03 eV of the lowest. The first transition at that point whose mean Kane energy is 1 eV or more lies 0.67 eV higher.", "The polarisations' onsets lie close together: their spread, from where one reaches 1 per μm to where all do, is 0.05 eV.", "Up to 11 eV, the mean ε₂, smoothed by 0.1 eV, has 6 peaks, of which the lowest in energy and the most prominent are 0.42 at 4.1 eV, 3.4 at 4.6 eV, 3.8 at 5.9 eV and 3.3 at 6.6 eV.", "Spin–orbit coupling, which is left out, narrows the band gap by 0.09 eV, and may move the onsets by as much."]}, "run_times": {"this_property": ["HSE06 single point with band energies (70 atoms, 16 k-points, bands at 5 k-points): 51 s on 32 vCPUs (Intel Xeon).", "r²SCAN+rVV10 single point with independent-particle optics (70 atoms, 24 k-points, 270 bands, k·p interpolation between the k-points): 85 s on 16 vCPUs (Intel Xeon).", "r²SCAN+rVV10 single point with independent-particle optics (70 atoms, 24 k-points, 1 k-point for the optics, 98 empty bands): 62 s on 16 vCPUs (Intel Xeon).", "Together these used 66 vCPU-minutes."]}}